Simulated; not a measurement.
{"formula": "LaPd4Si2", "space_group": "P4_2/mnm", "property": "optical response and colour of a metal", "method": {"name": "r²SCAN", "program": "dft", "known_error": "In our tests on 21 metals, its reflectance near 633 nm missed the measured one by 4 percentage points in the median, but by 19 to 28 in copper, TiN and AuAl₂, and in an earlier test by 38 in VN."}, "notes": ["The spectrum is that of independent particles, without local fields or spin–orbit coupling. The free electrons' damping isn't calculated, but taken as 0.1 eV. The transitions between bands are smeared by 0.1 eV, and their lifetimes, which would smooth peaks and dips, are left out.", "A reflectance is a flat surface's at normal incidence, and the colour is that of its mirror reflection in daylight. They and ε are means over polarisations. The film is free-standing and has that mean ε, and the sunlight is AM1.5G. The sphere is far smaller than the wavelength, and a value for a range is a mean over photon energy.", "r²SCAN misplaces the f levels of La, so the transitions from or to them are unreliable.", "The lowest plasmon is taken as the first energy at which ε₁ rises through zero with an ε₂ under 2, or under 5 if that zero is sharp. The strongest peak of energy loss can lie far higher. Over 8 eV ε₁ often grazes zero, so the plasmon can be many eV wide, and another zero could have counted. Its energy hasn't been tested against measurement."], "structure": {"cell": {"a": 7.94, "c": 3.781}, "sites": [["La", "2a", 0, 0, 0], ["Pd", "8i", 0.1706, 0.5822, 0], ["Si", "4f", 0.2751, 0.2751, 0]], "relaxed_in": "r²SCAN", "starting_structure": "a calculated one from the Alexandria database"}, "values": {"unscreened_plasma_energy_of_free_electrons_eV": 3.56, "least_unscreened_plasma_energy_over_polarisations_eV": 3.08, "polarisation_of_plasmon_and_onset": "along c", "lowest_plasmon_eV": 14.08, "interband_onset_eV": null, "reflectance_percent": {"450 nm": 52, "550 nm": 53, "633 nm": 54, "650 nm": 55}, "permittivity_at_633_nm": {"ε1": -3.7, "ε2": 16}, "interband_ε2": {"0.5 eV": 71, "0.75 eV": 49, "1 eV": 32, "1.25 eV": 36, "1.5 eV": 24, "2 eV": 16, "3 eV": 11, "5 eV": 6.5}, "plasmonic_quality_−ε1/ε2_at_633_nm": 0.22, "colour_CIELAB": {"L*": 78, "a*": 1, "b*": 2, "C*": 2}, "sunlight_absorbed_by_an_opaque_piece_percent": 40, "daylight_through_a_10_nm_film_percent": 29, "width_of_hyperbolic_range_eV": 0.0, "absorption_of_a_small_sphere_in_water_um2_per_um3": {"400 to 700 nm": 19, "700 to 1350 nm": 5.6}, "mean_interband_ε2_from_800_to_2500_nm": 40}, "ground_state": {"method": "r²SCAN", "program": "dft", "energy_above_hull_meV_per_atom": 49, "magnetic_order": "none"}, "notes_on_the_results": {"notes": ["The free electrons' plasma energy is 3.56 eV (3.1 across c and 4.4 along c). The plasmon is given for light polarised along c, where the crystal conducts best. That polarisation's ε₁ first rises through zero at 1.10 eV, but with an ε₂ of 43 that is too damped to count as a plasmon. The lowest zero that is sharp, or has little loss, is the plasmon at 14.08 eV.", "For light polarised along c, the ε₂ of the transitions between bands is already over 1 at 0.3 eV, the lowest energy that is looked at, so no onset is given. A clear window, in which it stays under 1 just above the plasmon, is looked for only where the plasmon lies under 5 eV.", "At 633 nm, by axis, ε is −0.95 + 14i across c and −9.1 + 21i along c. Depending on the polarisation, it reflects 49% across c and 64% along c, a contrast of 15 points.", "Between 0.5 and 5 eV, a small sphere of it in water absorbs with its most prominent peak at 3.72 eV, where its cross-section for each volume is 52 μm² per μm³ and ε is −1.6 + 6.6i for the polarisation that absorbs most. The sphere's plasmon needs ε₁ near −3.5 and a small ε₂.", "From 4.05 eV to 5.18 eV, ε₁ is negative for one polarisation and positive for another, and that is the widest of several such stretches. But to count as hyperbolic it has to be larger in size than ε₂ in both, and no such range is 0.05 eV wide. Within that stretch it comes nearest at 4.30 eV, where ε is 1.3 + 7.2i across c and −1.2 + 7.0i along c."]}, "run_times": {"this_property": ["r²SCAN single point with independent-particle optics (14 atoms, 252 k-points, 63-point k-mesh for the optics, 229 bands, k·p interpolation between the k-points): 2.1 min on 4 vCPUs (AMD EPYC)."]}}